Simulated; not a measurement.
{"material": "amorphous SiO₂/largely crystalline HfO₂ with an oxide layer of 75% Pb and 25% Sm", "family": "dipole layers between amorphous silica and largely crystalline hafnia", "design": {"dopant": "Pb", "codopant": "Sm", "share": 25}, "added_cations_1e14_per_cm2": {"Pb": 5.44, "Sm": 1.81}, "method": "Learned potentials made this structure. NEP89 quenched the two films, and PET-MAD relaxed them, and then, with every mass set to 25 u, melted the middle of the stack at 5000 K, held it at 3200 K for 4.5 ps, cooled it to 1400 K in 9 ps and then to 100 K, and relaxed it. r²SCAN in our DFT code at 500 eV (PAW, Γ point, dipole correction) then relaxed it for up to 12 steps, towards 0.12 eV/Å. Atoms tagged 0 stayed where the potentials put them, and those tagged 2 moved as one body. The undoped stacks' and crystalline oxides' values were calculated beforehand in our DFT code, with the same PAW files. A threshold shift is the vacuum step of a blank, which is the same stack with a layer of HfO₂, less this stack's. The learned potential is poor for open 4f shells, so it melted Y in place of Sm, and only the DFT relaxation tells the two apart. There Sm is trivalent, with its 4f electrons held in the core, so their levels are left out of the gap.", "check_against_measurements": "This method missed its check: for six elements, differences between mean shifts were 0.32 V off, where 0.25 was allowed and predicting no change gives 0.44. That supports a large change's direction, and not its size. The other quantities are unchecked. No measured shift was compared for Pb. No measured shift was compared for Sm.", "limits": "There is no silicon channel, gate metal or fixed charge, and the layer was put at the interface by hand. The potentials have no explicit long-range electrostatics. PET-MAD's energies favour large dipoles more than r²SCAN's do, so it probably exaggerates differences between layers. The slab's free faces can set its gap. The melt's height is fixed by an assumed volume for each oxide, which the added thickness mostly repeats.", "note": "This is one small glass. Its step scatters from glass to glass by 0.6 to 1.2 V, depending on the layer, so only the mean of many is a prediction. A state's shares are as our DFT code divides it among the atoms, and another division would give other shares.", "caution": "Some of these results are doubtful; see the notes after them.", "zero_of_the_shifts": "The blank only adds HfO₂ to HfO₂, which should shift nothing, yet its vacuum step lies 0.26 ± 0.05 V from that of the stack with no layer, for an unknown cause. So the zero of these shifts is unsure by about that much, and those from the blank were mostly more negative than the measured ones.", "threshold_shift_of_all_cells_V": {"mean": -0.701, "standard_error": 0.072, "cells": 126, "mean_from_the_stack_with_no_layer": -0.436}, "r2SCAN": {"vacuum_step_hafnia_less_silica_eV": -1.248, "slab_gap_eV": 3.85, "highest_filled_state_shares": {"Si": 0.01, "O": 0.72, "Hf": 0.02, "Pb": 0.24, "Sm": 0.01}, "lowest_empty_state_shares": {"Si": 0.01, "O": 0.42, "Hf": 0.03, "Pb": 0.53, "Sm": 0.0}, "threshold_shift_V": -0.171, "largest_force_left_eV_per_angstrom": 0.041, "dopants": {"Pb": {"effective_coordination_number": 3.65, "oxygen_bond_angstrom": 2.364, "share_of_its_oxygens_on_Si": 0.42, "share_of_its_oxygens_on_Hf": 0.58}, "Sm": {"effective_coordination_number": 5.81, "oxygen_bond_angstrom": 2.341, "share_of_its_oxygens_on_Si": 0.23, "share_of_its_oxygens_on_Hf": 0.69}}, "Si_O_Si_bridges": 44, "oxygens_on_one_Si": 8, "O_O_bonds": 0}, "structure_from_the_learned_potentials": {"cell_angstrom": [10.5, 10.5, 30.0], "elements": "Si O O Si Si Si Si O O Si Si O Si O O O O O O Si O O Si O O O O Si O Si O Si O O O O O O Si O O O Si O Si O Si Si O Si O Si Si O O Si O O O O O O O Si O Si O O O O O O O O O Hf Hf Hf O O O Hf O Hf O Hf O Hf Hf Hf O O O Hf O O Hf Hf O O Hf Hf O O O Hf O O Hf O O Hf O O O O O Hf Hf O O Hf O O Hf O O Hf Hf O O O O O O O O O O O Hf O O O O Pb Pb O Pb O O O Sm O O Pb Pb Sm Pb O O", "tags": "00011000001101010111011001100101111101110100111110001101111001001010101012121222221222212211211211212121112211121121212211221222211121121121112211111111111111111", "positions_angstrom": [[0.76, 0.581, 6.131], [4.452, 4.374, 8.297], [8.65, 3.185, 7.02], [4.223, 3.375, 12.117], [9.672, 4.093, 10.819], [4.683, 7.5, 6.83], [5.706, 1.906, 6.224], [0.191, 9.733, 6.838], [2.17, 0.05, 5.479], [8.631, 1.666, 6.431], [6.022, 6.983, 10.742], [4.43, 7.105, 10.537], [9.533, 9.768, 7.98], [1.666, 4.106, 14.558], [4.379, 6.017, 6.218], [10.241, 2.63, 11.294], [1.183, 1.844, 7.056], [1.776, 0.111, 11.228], [8.237, 4.257, 11.532], [10.004, 1.468, 12.466], [5.341, 3.475, 5.959], [5.756, 10.21, 9.599], [7.284, 0.894, 13.527], [3.704, 10.429, 7.734], [3.813, 7.754, 8.186], [4.285, 10.041, 11.778], [0.107, 5.323, 11.321], [9.352, 4.511, 7.624], [2.787, 3.875, 6.32], [2.7, 5.202, 13.966], [4.206, 8.718, 5.84], [6.899, 4.461, 12.407], [10.323, 9.705, 9.431], [6.126, 1.6, 14.356], [8.541, 1.858, 13.14], [6.427, 8.433, 11.395], [7.197, 1.58, 5.681], [6.306, 5.89, 11.866], [3.168, 4.43, 9.344], [3.986, 4.307, 13.431], [8.646, 0.603, 7.674], [3.608, 4.096, 10.833], [1.56, 3.396, 7.268], [2.054, 3.38, 8.813], [3.141, 7.346, 9.568], [5.454, 5.272, 16.922], [0.538, 6.503, 12.336], [3.251, 0.72, 11.323], [2.098, 8.483, 9.963], [7.62, 7.162, 7.979], [9.89, 1.242, 5.438], [4.726, 0.668, 8.764], [5.795, 9.914, 11.201], [3.419, 1.968, 12.364], [8.622, 8.436, 7.976], [0.839, 9.35, 10.68], [7.008, 6.799, 9.459], [3.8, 1.337, 9.912], [5.824, 3.287, 11.958], [9.582, 4.357, 9.22], [0.354, 4.46, 6.989], [0.399, 8.037, 11.676], [4.675, 0.869, 5.504], [4.265, 4.461, 6.673], [7.908, 10.119, 14.363], [3.661, 10.243, 6.108], [2.458, 5.889, 9.369], [8.454, 5.859, 7.395], [2.066, 6.132, 12.772], [5.608, 1.663, 7.841], [9.931, 10.412, 11.918], [6.298, 7.531, 7.092], [9.85, 5.432, 16.724], [6.462, 1.654, 24.56], [1.792, 2.968, 19.578], [5.024, 1.653, 23.034], [1.886, 1.995, 15.198], [10.279, 5.148, 23.03], [6.136, 10.402, 22.747], [8.906, 5.147, 24.498], [3.61, 6.908, 22.555], [10.274, 1.652, 23.031], [10.063, 1.598, 20.86], [5.021, 8.654, 23.04], [3.608, 10.406, 22.552], [7.609, 10.401, 24.132], [8.868, 3.392, 22.547], [3.528, 6.981, 20.5], [7.612, 6.9, 24.132], [7.612, 3.397, 24.13], [7.537, 1.33, 20.077], [7.648, 8.659, 20.221], [3.65, 8.658, 24.512], [8.885, 7.1, 20.396], [6.326, 2.126, 17.143], [8.862, 6.902, 22.547], [0.982, 8.871, 18.467], [5.865, 1.934, 19.041], [1.21, 8.653, 24.559], [9.694, 5.1, 20.771], [2.359, 6.902, 24.137], [8.722, 3.222, 20.422], [6.145, 3.401, 22.739], [4.861, 0.183, 18.739], [7.647, 6.256, 18.965], [3.386, 3.678, 20.457], [0.895, 3.4, 22.739], [6.467, 5.149, 24.56], [0.583, 1.627, 18.859], [10.484, 9.128, 16.549], [4.722, 8.676, 20.961], [2.361, 3.4, 24.133], [6.793, 0.327, 12.054], [2.26, 5.416, 20.336], [0.888, 6.902, 22.746], [2.354, 8.02, 17.183], [0.886, 10.403, 22.746], [3.676, 10.257, 20.252], [2.357, 10.404, 24.136], [8.902, 8.652, 24.502], [2.325, 8.455, 19.978], [3.54, 6.317, 16.989], [3.652, 1.653, 24.508], [3.617, 3.399, 22.551], [5.898, 5.267, 18.908], [6.137, 6.903, 22.748], [1.215, 5.15, 24.559], [10.273, 8.653, 23.032], [5.028, 5.15, 23.035], [10.125, 8.698, 20.958], [9.869, 10.365, 18.755], [4.46, 1.69, 20.835], [8.858, 10.403, 22.545], [2.307, 5.022, 17.469], [4.873, 5.245, 20.886], [6.462, 8.652, 24.562], [0.704, 1.8, 16.805], [2.004, 0.181, 19.043], [1.209, 1.656, 24.561], [4.573, 3.55, 18.884], [8.735, 10.247, 20.466], [6.965, 3.726, 19.709], [3.656, 5.151, 24.504], [8.902, 1.647, 24.505], [7.054, 4.489, 13.999], [8.652, 8.653, 12.758], [4.767, 0.364, 16.06], [10.073, 6.547, 13.634], [9.742, 4.489, 14.729], [2.537, 0.111, 15.221], [3.773, 2.412, 15.741], [9.723, 3.186, 18.728], [0.568, 5.002, 18.683], [0.548, 1.626, 13.697], [3.352, 6.245, 15.001], [8.612, 7.134, 16.986], [9.144, 0.426, 16.369], [5.659, 3.505, 15.504], [1.598, 8.638, 15.028], [4.512, 6.801, 18.768], [10.251, 7.23, 18.815]]}, "structure_after_r2SCAN": {"cell_angstrom": [10.5, 10.5, 30.0], "elements": "Si O O Si Si Si Si O O Si Si O Si O O O O O O Si O O Si O O O O Si O Si O Si O O O O O O Si O O O Si O Si O Si Si O Si O Si Si O O Si O O O O O O O Si O Si O O O O O O O O O Hf Hf Hf O O O Hf O Hf O Hf O Hf Hf Hf O O O Hf O O Hf Hf O O Hf Hf O O O Hf O O Hf O O Hf O O O O O Hf Hf O O Hf O O Hf O O Hf Hf O O O O O O O O O O O Hf O O O O Pb Pb O Pb O O O Sm O O Pb Pb Sm Pb O O", "tags": "00011000001101010111011001100101111101110100111110001101111001001010101012121222221222212211211211212121112211121121212211221222211121121121112211111111111111111", "positions_angstrom": [[0.76, 0.581, 6.131], [4.452, 4.374, 8.297], [8.65, 3.185, 7.02], [4.269, 3.467, 12.105], [9.716, 4.12, 10.803], [4.683, 7.5, 6.83], [5.706, 1.906, 6.224], [0.191, 9.733, 6.838], [2.17, 0.05, 5.479], [8.631, 1.666, 6.431], [6.022, 7.054, 10.735], [4.431, 7.166, 10.544], [9.533, 9.768, 7.98], [1.717, 4.346, 14.445], [4.379, 6.017, 6.218], [10.311, 2.668, 11.259], [1.183, 1.844, 7.056], [1.813, 0.182, 11.217], [8.272, 4.282, 11.479], [10.057, 1.526, 12.43], [5.341, 3.475, 5.959], [5.745, 10.199, 9.592], [7.288, 1.012, 13.475], [3.704, 10.429, 7.734], [3.813, 7.754, 8.186], [4.306, 10.115, 11.802], [0.139, 5.356, 11.289], [9.352, 4.511, 7.624], [2.787, 3.875, 6.32], [2.759, 5.43, 13.843], [4.206, 8.718, 5.84], [6.961, 4.543, 12.355], [10.328, 9.768, 9.416], [6.189, 1.796, 14.316], [8.588, 1.914, 13.076], [6.434, 8.489, 11.419], [7.197, 1.58, 5.681], [6.334, 5.951, 11.834], [3.161, 4.454, 9.33], [4.035, 4.48, 13.362], [8.646, 0.603, 7.674], [3.642, 4.133, 10.805], [1.56, 3.396, 7.268], [2.054, 3.38, 8.813], [3.131, 7.385, 9.575], [5.511, 5.818, 16.787], [0.545, 6.583, 12.251], [3.283, 0.796, 11.332], [2.11, 8.541, 9.975], [7.62, 7.162, 7.979], [9.89, 1.242, 5.438], [4.726, 0.668, 8.764], [5.805, 9.969, 11.203], [3.462, 2.06, 12.37], [8.622, 8.436, 7.976], [0.831, 9.436, 10.68], [7.009, 6.846, 9.461], [3.836, 1.382, 9.911], [5.871, 3.365, 11.964], [9.582, 4.357, 9.22], [0.354, 4.46, 6.989], [0.343, 8.09, 11.587], [4.675, 0.869, 5.504], [4.265, 4.461, 6.673], [7.884, 10.236, 14.324], [3.661, 10.243, 6.108], [2.459, 5.918, 9.368], [8.454, 5.859, 7.395], [2.102, 6.301, 12.627], [5.608, 1.663, 7.841], [10.002, 10.461, 11.896], [6.298, 7.531, 7.092], [9.806, 5.993, 16.546], [6.372, 2.265, 24.404], [1.769, 3.533, 19.423], [4.934, 2.264, 22.878], [1.955, 2.288, 15.098], [10.19, 5.76, 22.874], [6.047, 11.013, 22.592], [8.817, 5.758, 24.342], [3.521, 7.52, 22.399], [10.184, 2.264, 22.876], [10.034, 2.186, 20.7], [4.932, 9.266, 22.884], [3.519, 11.017, 22.396], [7.52, 11.013, 23.976], [8.779, 4.004, 22.391], [3.511, 7.57, 20.323], [7.522, 7.512, 23.977], [7.523, 4.009, 23.974], [7.497, 1.93, 20.025], [7.622, 9.261, 20.021], [3.561, 9.269, 24.356], [8.854, 7.705, 20.234], [6.434, 2.53, 17.102], [8.773, 7.514, 22.392], [0.972, 9.448, 18.241], [5.848, 2.492, 18.961], [1.12, 9.264, 24.404], [9.65, 5.698, 20.63], [2.27, 7.514, 23.981], [8.693, 3.813, 20.267], [6.056, 4.012, 22.583], [4.807, 0.75, 18.632], [7.641, 6.83, 18.813], [3.362, 4.261, 20.284], [0.806, 4.012, 22.583], [6.378, 5.76, 24.404], [0.543, 2.196, 18.711], [10.472, 9.648, 16.346], [4.652, 9.278, 20.809], [2.272, 4.012, 23.978], [6.797, 0.43, 12.007], [2.255, 6.0, 20.19], [0.799, 7.514, 22.59], [2.318, 8.486, 16.97], [0.797, 11.015, 22.59], [3.595, 10.844, 20.109], [2.268, 11.015, 23.98], [8.813, 9.264, 24.347], [2.291, 9.005, 19.756], [3.58, 6.836, 16.787], [3.563, 2.264, 24.353], [3.528, 4.011, 22.395], [5.891, 5.852, 18.766], [6.048, 7.515, 22.593], [1.126, 5.761, 24.404], [10.184, 9.265, 22.876], [4.939, 5.761, 22.88], [10.074, 9.302, 20.809], [9.824, 10.942, 18.557], [4.403, 2.285, 20.698], [8.769, 11.015, 22.39], [2.404, 5.522, 17.316], [4.848, 5.845, 20.727], [6.373, 9.263, 24.407], [0.735, 2.282, 16.665], [1.952, 0.741, 18.878], [1.12, 2.267, 24.405], [4.574, 4.11, 18.723], [8.711, 10.837, 20.294], [6.938, 4.306, 19.573], [3.566, 5.763, 24.349], [8.813, 2.259, 24.349], [7.204, 4.66, 13.93], [8.655, 8.717, 12.772], [4.832, 0.652, 16.045], [10.083, 6.629, 13.55], [9.73, 4.722, 14.761], [2.618, 0.403, 15.168], [3.815, 2.669, 15.712], [9.672, 3.739, 18.553], [0.562, 5.591, 18.508], [0.584, 1.703, 13.671], [3.426, 6.523, 14.814], [8.589, 7.718, 16.806], [9.157, 0.956, 16.132], [5.683, 3.876, 15.471], [1.551, 9.058, 14.823], [4.493, 7.37, 18.586], [10.206, 7.858, 18.641]]}, "notes_on_the_results": {"known_limit": "Where our DFT code holds a lanthanide's 4f shell in the core, it uses pslibrary's PAW files with an added f projector. That projector was set by agreement with VASP, so a repeat in VASP isn't wholly independent. "}, "run_times": ["melt and quench of 2 cells with the learned potential PET-MAD, 64 runs (161 atoms): 2,015 to 6,331 s each on 4 vCPUs (AMD EPYC, Intel Xeon).", "r²SCAN relaxation in our DFT code, 127 runs (161 atoms): 126 to 974 s each on 16 vCPUs (AMD EPYC, Intel Xeon).", "HSE06 single point in our DFT code, 4 runs (161 atoms): 677 to 1,255 s each on 16 vCPUs (AMD EPYC, Intel Xeon)."]}